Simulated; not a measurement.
{"formula": "Mo5CrGa2", "space_group": "P-4m2", "property": "electric field gradients and quadrupole couplings", "method": {"name": "r²SCAN", "program": "dft", "known_error": "In our tests on 74 crystals, none a known magnet or with a U, 83 quadrupole couplings lay typically 10% from the measured ones, but small ones can be far off, and in four salts with nearly degenerate d orbitals Fe's Mössbauer splittings were mostly 1.6 to 3 times too large."}, "notes": ["The gradients are for atoms at rest. Vzz is the tensor's principal value of largest size. A coupling is the size of eQVzz/h, for the isotope's tabulated quadrupole moment Q (Stone, IAEA, INDC(NDS)-0833, 2021). A site's number counts its element's sites in the structure's order.", "The gradients are those of the magnetic state, whose order, uneven filling of the orbitals or slight distortion can give a site a gradient or an asymmetry that the structure's symmetry forbids. Where it makes a site's atoms differ, the largest is given. An NQR line leaves out the hyperfine field of that order, which would split it.", "The remaining notes are on the crystal's structure and ground state.", "r²SCAN puts the magnetic metals Cr, Fe and Co too low in energy beside many of their compounds, so one that has been made can seem unstable, most of all where that element is among its competing phases.", "r²SCAN can give a metal moments that are too large, or that the real one lacks, and can choose the wrong order."], "caution": "Some of these results are doubtful; see the notes after them.", "values": {"sites": {"Mo1": {"Vzz_1e21_V_per_m2": 8.96, "asymmetry": 0.0, "isotope": "95Mo", "quadrupole_coupling_size_MHz": 4.76, "highest_NQR_line_MHz": 1.43}, "Mo2": {"Vzz_1e21_V_per_m2": 8.0, "asymmetry": 0.34, "isotope": "95Mo", "quadrupole_coupling_size_MHz": 4.25, "highest_NQR_line_MHz": 1.25}, "Cr": {"Vzz_1e21_V_per_m2": 1.88, "asymmetry": 0.0, "isotope": "53Cr", "quadrupole_coupling_size_MHz": 6.83, "highest_NQR_line_MHz": 3.42}, "Ga": {"Vzz_1e21_V_per_m2": 1.4, "asymmetry": 0.34, "Vzz_axis": "at right angles to c", "isotope": "69Ga", "quadrupole_coupling_size_MHz": 5.77, "highest_NQR_line_MHz": 2.94}}}, "structure": {"cell": {"a": 4.918, "c": 4.862}, "sites": [["Mo", "1a", 0, 0, 0], ["Mo", "4k", 0.2487, 0.5, 0.2462], ["Cr", "1d", 0, 0, 0.5], ["Ga", "2g", 0, 0.5, 0.7414]], "relaxed_in": "r²SCAN", "starting_structure": "a calculated one from the Open Quantum Materials Database"}, "ground_state": {"method": "r²SCAN", "program": "dft", "energy_above_hull_meV_per_atom": 59, "magnetic_order": "ferromagnetic"}, "notes_on_the_results": {"notes": ["By Löwdin's projections, Ga's p orbital along the axis of Vzz holds 0.85 electrons, and the two across it 0.85 each on average. These counts move charge from anions to cations, so they compare only between sites with like neighbours, and to about 0.03 electron. In our tests an imbalance of under 0.2 electron followed the gradient poorly.", "At Mo1, Mo2 and Cr, a coarser mesh of k-points may change the gradient by up to a quarter, or by 0.04 × 10²¹ V/m² where it is small."]}, "run_times": {"this_property": ["r²SCAN single point with electric field gradients, 2 runs (8 atoms, spin-polarised): 69 s (1,458 k-points) and 2.0 min (3,380 k-points) on 16 vCPUs (AMD EPYC).", "r²SCAN single point (8 atoms, 768 k-points, spin-polarised): 2.4 min on 4 vCPUs (AMD EPYC).", "Together these used 60 vCPU-minutes."]}}